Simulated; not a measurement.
{"formula": "MnSnF6", "space_group": "R-3", "property": "effective masses", "method": {"name": "r²SCAN+U without spin–orbit coupling or phonons, as the bare bands' conductivity masses, averaged over each edge's carriers at 300 K", "program": "The DFT code and BoltzTraP2 26.3.1"}, "notes": ["A carrier's mass is the harmonic mean over directions.", "The distance to the next band is the least at one k-point, among the states within 0.1 eV of the edge.", "The masses are averaged over magnetic domains.", "The moments are held in their order, which a real crystal may have lost at 300 K. Another order, even of nearly the same energy, can halve or double a heavy mass.", "These masses can depend strongly on the U, and with the same U two codes differed by a quarter in one of our tests. Real carriers in such a crystal may hop as small polarons, which are left out.", "The remaining notes are on the crystal's structure and ground state.", "In our tests on five chlorides and bromides, the gap in r²SCAN with a U was up to 1.5 eV too narrow. We have tested no fluoride, whose gap may be several eV too narrow.", "r²SCAN+U can choose the wrong magnetic order, or give one to a crystal that really has none."], "caution": "Some of these results are doubtful; see the notes after them.", "structure": {"cell": {"a": 5.292, "c": 14.322}, "sites": [["Mn", "3a", 0, 0, 0], ["Sn", "3b", 0, 0, 0.5], ["F", "18f", 0.0119, 0.3845, 0.2468]], "relaxed_in": "r²SCAN+U (U = 1.7 eV on Mn)", "starting_structure": "a calculated one from the Open Quantum Materials Database"}, "values": {"electron_mass_mₑ": 0.63, "electron_masses_by_direction_mₑ": {"in the ab plane": 0.65, "along c": 0.6}, "electron_density_of_states_mass_mₑ": 0.62, "effective_density_of_conduction_states_at_300_K_per_cm3": 1.2e+19, "distance_to_the_next_conduction_band_of_its_spin_eV": 1.43, "hole_mass_mₑ": 3.7, "hole_masses_by_direction_mₑ": {"in the ab plane": 4.4, "along c": 2.8}, "hole_density_of_states_mass_mₑ": 5.6, "effective_density_of_valence_states_at_300_K_per_cm3": 3.3e+20, "distance_to_the_next_valence_band_of_its_spin_eV": 0.14}, "ground_state": {"method": "r²SCAN+U", "program": "dft", "energy_above_hull_meV_per_atom": 0, "magnetic_order": "antiferromagnetic"}, "notes_on_the_results": {"notes": ["The magnetic cell is twice as large as the crystal's primitive cell. That folds the bands, so the next band can be the same one, brought from another wavevector.", "The remaining notes are on the crystal's structure and ground state.", "The crystal's relaxation began in space group P-1 with 8 atoms in the primitive cell, and ended within 0.03 Å of the higher symmetry of space group R-3."], "on_the_method": {"known_error": "We have no test on magnets or on bands as narrow as its holes', whose masses depend strongly on the functional and the U, and whose real carriers often hop as small polarons."}}, "run_times": {"this_property": ["r²SCAN+U single point with band energies, 6 runs (16 atoms, 200 k-points, spin-polarised): from 15 s (bands at 1 k-point) to 54 s (bands at 296 k-points) on 16 vCPUs (AMD EPYC), summing to 3.5 min.", "BoltzTraP2, band interpolation and Boltzmann transport (16 atoms, 6 bands, 635 irreducible k-points): 13 s on 4 vCPUs (AMD EPYC).", "Together these used 57 vCPU-minutes."]}}